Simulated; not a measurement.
{"step": "CCHCHC(O)CCHCHC* → CCHCHCCO* + CHCHC*", "face": "Pt(111)", "about": "Part of a network of reactions for the thermal atomic layer deposition of Pt on itself. The slab was cut from the crystal at rev-vdW-DF2's lattice (a = 3.954 Å), and is 6.8 Å thick, with its lowest 50% of atoms held. In rev-vdW-DF2's tests of this slab with Cl, CO and an adatom, a finer k-mesh than the energies' moved an energy of adsorption by up to 0.02 eV (1.5%), a wider cell (where the site was the same) by 0.03 eV (1.7%), and more held layers by 0.04 eV (2.7%), where the percentages are of those energies' mean size.", "method": "Plane-wave PAW DFT in our DFT code. rev-vdW-DF2 made the structures and vibrations, from starts that learned potentials proposed, and r²SCAN+rVV10, optB88-vdW and RPBE are single points on those structures. optB88-vdW is close kin to rev-vdW-DF2, so their agreement shows little, and RPBE has no dispersion, so it binds large fragments too weakly. A star marks what is adsorbed. Each fragment is alone in its cell on a clean face, where a film that grows is crowded and rough. Energies are electronic, with no zero-point energy unless they say so. The slab is Pt76, with its lowest 38 atoms held, in a cell of 1.29 nm² by 25 Å, with a dipole correction. Its k-mesh is 2×2 shifted for structures and 3×3 shifted for energies, which are extrapolated from a Gaussian smearing of 0.2 eV. Each energy had a search for lower electronic states. rev-vdW-DF2's also tested for a magnet, and the other methods have spin only where it found one. Wavenumbers are with the slab held still, so by the reduced mass the stretch of a bond to one of its atoms is too low, by up to about half where that atom is much the lighter. Reactants and products are each at their lowest found, and apart, from runs that aren't among those timed here. Atoms count as bonded within 1.22 times the sum of their covalent radii plus 0.1 Å, and hollows of different stacking aren't told apart.", "search": "The learned potential PET-MAD began 18 scans and 40 guesses with the bonds half made, and refined the lowest, which it also tried at 24 other places. Another learned potential climbed from 32 copies of the lowest tops. DFT tried 4 of the lowest paths, and a lower one may exist. Moves between sites and conformers are taken to be faster than the step. One calculator jumped between all these structures, which is the likely cause of any warning on its trajectory's energy.", "known_errors": ["Against 15 barriers of small molecules on Ru, Rh, Ir and NiAl, derived from measurements (three are those of functionals that match molecular beams, one of them RPBE), the mean absolute error was 0.41 eV (46% of the mean size) in rev-vdW-DF2, 0.50 (55%) in r²SCAN+rVV10, 0.35 (39%) in optB88-vdW and 0.16 (18%) in RPBE. On average rev-vdW-DF2 put the 7 from the gas 0.56 eV (77%) too low, the 5 splittings on the surface 0.29 eV (31%) too low and the 3 recombinations 0.28 eV (22%) too high. In rev-vdW-DF2, 29 differences between them of over 0.2 eV (0.87 on average) were 58% off, and 86% had the right sign. So rev-vdW-DF2 missed our pass mark (0.2 eV and 25%, with differences under 50% off and 85% right in sign). RPBE met it. Trends between faces are barely tested. No measured case had a halogen, a precursor or a large ligand, or was on Mo or a silicide.", "A random 162 steps were searched again on PET-MAD alone, about three times as hard and from another seed. In rev-vdW-DF2 its top was over 0.1 eV lower (about 14% of a typical barrier) in 24, and that much higher in 11. Only 10 of the lower ones were converged saddles that lead to the products, and those were at most 0.5 eV lower.", "As a test of the program alone, VASP made r²SCAN+rVV10 single points on the same structures for 1099 steps of smaller fragments without spin. Its barriers differed from our DFT code's by a mean 0.004 eV (0.6% of their mean size), and by at most 0.03."], "outcome": "The top is a saddle that was converged on DFT's forces, with a negative curvature along its mode. DFT relaxations from its two sides gave the structures before and after it. Those could stop at 0.05 eV/Å, so either may be a shelf and no true minimum.", "top_above_the_reactants_eV": {"rev-vdW-DF2": 1.22, "r²SCAN+rVV10": 1.37, "optB88-vdW": 1.05, "RPBE": 0.99, "range": "0.38 eV, 33% of their mean size (0.32 eV without RPBE)"}, "reaction_energy_eV": {"rev-vdW-DF2": -0.23, "r²SCAN+rVV10": -0.32, "optB88-vdW": -0.28, "RPBE": -0.35, "range": "0.12 eV, 41% of their mean size (0.09 eV without RPBE)", "signs": "agree"}, "rates": {"about": "By transition-state theory, at kT/h over the highest in free energy of the top and the two sides, with no tunnelling, diffusion or count of equivalent paths. Where two fragments meet, a constant is per site, and is to be multiplied by both coverages. The adsorbate's atoms vibrate harmonically on a rigid slab, with imaginary modes and those under 50 cm⁻¹ raised to that, which understates the entropy of what is loosely bound.", "°C": [200, 300, 400], "forward": {"rev-vdW-DF2_zero_point_change_to_the_top_eV": -0.06, "rev-vdW-DF2_prefactor_over_the_top_at_300_°C_per_s": "7.4e+13", "log10_rate_constant_per_s": {"rev-vdW-DF2": [1.4, 3.7, 5.3], "r²SCAN+rVV10": [-0.2, 2.3, 4.1], "optB88-vdW": [3.2, 5.2, 6.5], "RPBE": [3.8, 5.6, 7.0], "range": [4.0, 3.3, 2.9], "range_without_RPBE": [3.4, 2.9, 2.4]}}, "backward": {"rev-vdW-DF2_zero_point_change_to_the_top_eV": -0.02, "rev-vdW-DF2_prefactor_over_the_top_at_300_°C_per_s": "1.1e+13", "log10_rate_constant_per_s": {"rev-vdW-DF2": [-2.2, 0.5, 2.4], "r²SCAN+rVV10": [-4.7, -1.5, 0.7], "optB88-vdW": [-0.9, 1.5, 3.3], "RPBE": [-1.1, 1.4, 3.2], "range": [3.8, 3.0, 2.6], "range_without_RPBE": [3.8, 3.0, 2.6]}}}, "in_rev-vdW-DF2": {"apart": {"CCHCHC(O)CCHCHC*": "C to 3 Pt (×2); C to 1 Pt (×4); C to 2 Pt", "CHCHC*": "C to 3 Pt; C to 1 Pt; C to 2 Pt", "CCHCHCCO*": "C to 3 Pt; C to 2 Pt; C to 1 Pt"}, "along_the_path": {"before": {"eV_against_the_top_on_the_structures_mesh": -0.98, "parting_C7–C9_Å": 1.53, "bonded": "C to 3 Pt (×2); C to 1 Pt (×4)"}, "top": {"eV_against_the_top_on_the_structures_mesh": 0.0, "parting_C7–C9_Å": 2.29, "bonded": "C to 3 Pt (×2); C to 1 Pt (×4)"}, "after": {"eV_against_the_top_on_the_structures_mesh": -0.61, "parting_C7–C9_Å": 3.49, "bonded": "C to 3 Pt (×2); C to 1 Pt (×2); C to 2 Pt"}}, "at_the_top": {"bonds_to_the_slab_Å": {"C1–Pt(s)": [1.95, 2.0, 2.06], "C2–Pt(s)": [2.35], "C6–Pt(s)": [2.0], "C9–Pt(s)": [2.01], "C11–Pt(s)": [2.32], "C13–Pt(s)": [1.96, 1.98, 2.09]}, "own_bonds_Å": {"C1–C2": 1.43, "C2–C4": 1.43, "C4–C6": 1.39, "C6–C7": 1.41, "C7–O8": 1.17, "C9–C11": 1.43, "C11–C13": 1.44}, "bader_charge_e": -0.4, "bader_charges_e": {"C1": -0.23, "C2": -0.02, "C4": 0.04, "C6": -0.01, "C7": 0.99, "O8": -1.05, "C9": -0.12, "C11": -0.03, "C13": -0.25}, "work_function_eV": {"clean": 5.95, "with_it": 5.01}, "d_band_centre_of_the_bonded_atoms_when_clean_eV": -2.18, "largest_move_of_a_slab_atom_Å": 0.24, "wavenumbers_cm-1": "405i 78 119 123 186 229 280 308 321 377 382 421 440 450 483 518 546 575 687 702 778 790 876 891 970 1040 1056 1134 1185 1190 1252 1308 1338 1437 1907 3012 3030 3035 3052", "structure_Å": "C1 0.00 0.00 1.19; C2 0.35 0.89 2.26; H3 1.21 0.58 2.87; C4 -0.42 1.98 2.77; H5 -0.13 2.33 3.77; C6 -1.41 2.67 2.09; C7 -2.10 3.71 2.75; O8 -2.93 4.03 3.52; C9 -1.35 5.73 1.98; H10 -2.01 6.20 2.72; C11 0.04 6.05 2.10; H12 0.40 6.61 2.98; C13 0.97 5.60 1.10; Pt(s) -1.59 -0.26 0.09; Pt(s) 1.05 -1.37 0.18; Pt(s) 0.93 1.44 0.05; Pt(s) -1.80 2.53 0.14; Pt(s) -2.15 5.34 0.18; Pt(s) 0.02 7.13 0.05; Pt(s) 2.73 5.87 0.23; Pt(s) 0.50 4.10 -0.07"}}, "run_times": ["a search for a fragment's poses with the learned potential PET-MAD (89 atoms): 891 s on 16 vCPUs (AMD EPYC).", "a search for a step's saddles with the learned potential PET-MAD (89 atoms): 844 s on 16 vCPUs (AMD EPYC).", "rev-vdW-DF2 search for a saddle and its ends in our DFT code, with the learned potential PET-MAD choosing the steps, 2 runs (89 atoms): 463 to 1,719 s each on 16 vCPUs (AMD EPYC).", "rev-vdW-DF2 relaxation of a slab in our DFT code (76 atoms): 85 s on 16 vCPUs (Intel Xeon).", "rev-vdW-DF2 single point on a slab in our DFT code, with a search for lower electronic states, 3 runs (76 to 89 atoms): 26 to 996 s each on 16 vCPUs (AMD EPYC, Intel Xeon).", "r²SCAN+rVV10 single point on a slab in our DFT code, with a search for lower electronic states, 2 runs (76 to 89 atoms): 201 to 627 s each on 16 vCPUs (AMD EPYC, Intel Xeon).", "optB88-vdW single point on a slab in our DFT code, with a search for lower electronic states, 2 runs (76 to 89 atoms): 106 to 126 s each on 16 vCPUs (AMD EPYC).", "RPBE single point on a slab in our DFT code, with a search for lower electronic states, 2 runs (76 to 89 atoms): 88 to 171 s each on 16 vCPUs (Intel Xeon).", "searches for saddles and their ends with a learned potential, and not DFT (89 atoms): 16 s on one shared H100.", "rev-vdW-DF2 force constants of an adsorbate by finite differences in our DFT code, 3 runs (89 atoms): 499 to 1,178 s each on 16 vCPUs (AMD EPYC)."]}